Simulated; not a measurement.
{"material": "amorphous Sb₂₄Ge₁₀Se₆₆", "nominal_atomic_percent": {"Ge": 10.0, "Sb": 24.0, "Se": 66.0}, "how_its_cells_were_made": "A learned potential (a NEP) cooled 6 melts of about 100 atoms (starting temperature 1200 K) at 0.7 K/ps, under 0.3 GPa, and another, PET-MAD, annealed them. VASP, in r²SCAN+rVV10 without spin, then relaxed each glass's atoms and volume at 0 K. The melts were cooled under a load, which was chosen to bring six trial glasses near their measured densities. So fast a quench leaves more disorder than a real glass has, and the composition may really crystallise or unmix.", "cell": "Number 5 of 6. One cell's values scatter about the glass's.", "atoms_in_the_cell": {"Ge": 10, "Sb": 24, "Se": 66}, "structure": {"method": "A learned potential's quench, last relaxed in r²SCAN+rVV10 by our DFT code.", "cubic_cell_side_angstrom": 14.471, "positions_angstrom": {"Ge": [[6.08, 13.16, 9.2], [3.69, 0.19, 3.66], [3.36, 9.5, 4.82], [7.59, 6.26, 7.95], [9.98, 4.63, 5.45], [1.33, 8.0, 7.96], [1.81, 2.01, 9.16], [2.73, 13.21, 10.67], [10.82, 1.14, 11.68], [8.28, 4.05, 2.45]], "Sb": [[12.09, 9.59, 2.56], [0.13, 7.53, 4.33], [2.65, 8.25, 1.64], [12.5, 7.78, 8.97], [1.56, 3.4, 13.83], [8.39, 1.02, 0.61], [4.68, 3.06, 2.12], [8.7, 9.31, 13.63], [8.93, 6.19, 11.16], [9.24, 14.22, 8.49], [4.92, 5.35, 13.73], [12.63, 8.79, 13.22], [7.01, 8.35, 4.71], [6.59, 13.17, 13.0], [3.0, 4.45, 7.04], [5.84, 11.73, 2.08], [1.08, 11.83, 14.29], [4.77, 9.48, 13.4], [0.5, 5.16, 10.69], [14.42, 13.54, 2.76], [13.49, 12.41, 7.46], [11.02, 14.03, 5.4], [13.75, 3.07, 3.89], [11.82, 1.96, 0.62]], "Se": [[14.02, 6.63, 7.15], [12.97, 11.24, 14.04], [11.81, 3.06, 12.66], [4.43, 12.2, 14.29], [11.94, 12.12, 10.94], [6.99, 4.09, 8.76], [3.99, 2.87, 8.89], [12.12, 0.35, 3.22], [7.97, 6.83, 13.46], [5.84, 8.66, 1.04], [3.15, 6.68, 8.58], [2.17, 0.36, 1.87], [9.23, 1.83, 10.09], [6.79, 0.18, 7.52], [0.94, 5.04, 4.31], [8.95, 9.27, 6.29], [9.9, 14.18, 13.35], [10.51, 9.17, 11.68], [2.96, 4.92, 1.23], [6.24, 1.2, 13.72], [7.96, 12.35, 0.66], [12.67, 0.41, 7.24], [6.76, 10.15, 11.89], [12.16, 11.71, 5.32], [9.41, 10.0, 2.82], [7.53, 7.84, 9.67], [12.03, 7.87, 4.49], [4.69, 11.38, 8.4], [5.48, 10.4, 5.37], [3.97, 7.21, 12.26], [13.84, 0.34, 0.32], [9.71, 5.72, 3.35], [12.68, 14.33, 10.88], [5.91, 14.18, 3.1], [8.61, 2.02, 3.71], [1.27, 13.69, 12.44], [0.34, 5.59, 13.24], [11.15, 7.94, 0.74], [1.99, 9.62, 13.28], [8.24, 3.05, 5.82], [7.02, 4.37, 11.1], [6.02, 6.51, 6.24], [0.75, 14.14, 5.34], [11.31, 11.54, 8.71], [8.39, 11.5, 6.19], [13.0, 4.08, 1.65], [2.54, 10.62, 2.86], [0.74, 3.22, 7.43], [3.88, 2.45, 4.5], [8.17, 12.37, 10.02], [8.79, 3.63, 0.2], [3.61, 3.68, 12.25], [0.08, 7.76, 1.69], [3.45, 7.28, 4.04], [4.8, 14.42, 10.83], [1.67, 14.13, 8.73], [9.86, 6.28, 7.17], [12.05, 3.61, 5.86], [0.41, 2.52, 11.07], [2.91, 13.19, 5.32], [0.22, 8.95, 9.86], [3.37, 10.95, 10.31], [8.84, 12.01, 3.8], [1.8, 9.95, 6.63], [12.42, 5.66, 10.45], [6.16, 5.04, 2.83]]}}, "density": {"method": "The volume that VASP's r²SCAN+rVV10 gave after the learned potential's quench.", "known_error": "It was about 4% under the measured density in 32 chalcogenide glasses and films.", "g_per_cm3": 4.86}, "thermal_conductivity": {"method": "Calculated by the harmonic theory of Allen and Feldman, in r²SCAN+rVV10 without spin, by our plane-wave PAW DFT code. That relaxed the cell's atoms again at its volume, to 0.003 eV/Å, and found its force constants by perturbation theory, at 300 eV and Γ. They were interpolated to 4×4×4 wavevectors. The long-ranged forces of the Born charges are left out in this cell, where the filled and empty levels at that k-point, which may be a defect's, lie within 0.5 eV, and the levels there are smeared by 0.05 eV. A mode's diffusivity sums its couplings to the others by the heat flux, and we gave that sum's delta function a Gaussian's standard deviation of 0.35 meV, which is four spacings of the lower half of the modes. The modes have Bose–Einstein statistics, and the structure is frozen at every temperature. Anharmonicity, the long free paths of sound waves, any electrons' heat and a film's interfaces are left out.", "known_error": "It usually reads low, and it failed its check on changes. For about 35 chalcogenide glasses and films at room temperature, it gave a median of about 0.75 of the measured value, and 0.6 to 1.15 for eight in ten. Most bulk selenides read about 0.7, as did Ge₂Sb₂Te₅, the best-measured film, while one laboratory's films and two Te-rich glasses mostly read high. It followed the changes among bulk Ge–Ga–Se glasses, but among like tellurides it did worse than assuming none. Other temperatures are unchecked, and many such glasses soften or crystallise below 600 K.", "cautions": ["Some of these results are doubtful; see the notes after them."], "at_300_k_w_per_m_k": 0.14, "along_x_y_and_z_at_300_k_w_per_m_k": [0.148, 0.121, 0.151], "by_temperature_w_per_m_k": {"100 K": 0.128, "150 K": 0.135, "200 K": 0.138, "250 K": 0.139, "300 K": 0.14, "400 K": 0.141, "500 K": 0.141, "600 K": 0.141}, "notes_on_the_results": {"cautions": ["In this cell, some interpolated modes away from Γ are imaginary, and are left out."]}}, "run_times": ["r²SCAN+rVV10 relaxation, perturbation theory and Allen–Feldman sums in our DFT code (100 atoms): 1,128 s on 16 vCPUs (AMD EPYC)."]}